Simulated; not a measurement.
{"formula": "Mg5ZrAg4", "space_group": "P4/mmm", "property": "relaxed structure and formation energy", "method": {"name": "r²SCAN", "program": "dft", "known_error": "On alloys and other crystals with few anions or none in our tests, it missed measured formation enthalpies by 0.05 eV per atom and volumes by 1.5% on average. Its competing phases and elements may have used any of our builds. Put on one zero, their energies agreed within 0.13 meV per atom in nine of ten, but about one magnetic run in fifty ended in another state."}, "notes": ["A learned potential took the relaxation's first steps, and DFT finished it. No distortion of lower symmetry was looked for, except any that an order of spins or orbitals brings, so the crystal may be unstable against one.", "The hull is built from a list of measured and predicted phases of these elements, in the same method. Most of those were relaxed by a learned potential and then loosely by DFT, which in a few left the potential's cell as it was.", "In our tests the cohesive energies of 22 transition metals missed by 0.4 eV per atom on average, and a compound carries its elements' errors in proportion.", "The states at the Fermi level are averaged over about 0.1 eV.", "A label such as Mg1 counts that element's sites, in the structure's order.", "The formation energy is relative to hcp Mg, ω-Zr (lower in r²SCAN than its usual form) and fcc Ag.", "Our list of phases has no other structure of this formula, so none was compared.", "r²SCAN can give a metal moments that are too large, or that the real one lacks, and can choose the wrong order."], "caution": "Some of these results are doubtful; see the notes after them.", "structure": {"cell": {"a": 3.212, "c": 18.378}, "sites": [["Mg", "1a", 0, 0, 0], ["Mg", "2g", 0, 0, 0.1886], ["Mg", "2g", 0, 0, 0.3776], ["Zr", "1d", 0.5, 0.5, 0.5], ["Ag", "2h", 0.5, 0.5, 0.0936], ["Ag", "2h", 0.5, 0.5, 0.2836]], "relaxed_in": "r²SCAN", "before_relaxation": {"source": "a calculated one from the Alexandria database", "space_group": "P4/mmm", "cell": {"a": 3.267, "c": 18.101}, "sites": [["Mg", "1a", 0, 0, 0], ["Mg", "2g", 0, 0, 0.1896], ["Mg", "2g", 0, 0, 0.3804], ["Zr", "1d", 0.5, 0.5, 0.5], ["Ag", "2h", 0.5, 0.5, 0.0948], ["Ag", "2h", 0.5, 0.5, 0.2856]]}}, "values": {"formation_energy_eV_per_atom": -0.152, "energy_above_hull_meV_per_atom": 23, "cohesive_energy_eV_per_atom": 2.72, "band_gap_eV": 0.0, "states_at_fermi_level_per_eV_per_atom": 0.37, "unenhanced_sommerfeld_coefficient_mJ_per_K2_per_mol_of_atoms": 0.87, "density_g_per_cm3": 5.64, "volume_Å3_per_atom": 18.96, "magnetic_order": "antiferromagnetic", "kind_of_order_is_decided_in_this_method": false, "net_moment_μB_per_formula_unit": 0.0, "dimensions_of_bonding": 3, "is_polar": false, "nearest_neighbours_Å": {"Mg–Ag": 2.85, "Mg–Zr": 3.2}, "neighbours": {"Mg1": "8 Ag at 2.85 Å and 4 Mg at 3.21 Å", "Mg2": "8 Ag (4 at 2.86 and 4 at 2.87 Å) and 4 Mg at 3.21 Å", "Mg3": "4 Ag at 2.85 Å, 4 Zr at 3.20 Å and 4 Mg at 3.21 Å", "Zr": "8 Mg at 3.20 Å and 4 Zr at 3.21 Å [cuboctahedron]", "Ag1": "8 Mg (4 at 2.85 and 4 at 2.86 Å) and 4 Ag at 3.21 Å", "Ag2": "8 Mg (4 at 2.85 and 4 at 2.87 Å) and 4 Ag at 3.21 Å"}, "shortest_distances_of_other_pairs_Å": {"Zr–Ag": 3.98}, "lowest_mixture_of_other_formulas": [{"formula": "MgAg", "space_group": "Pm-3m", "share_of_atoms": 0.6, "formation_energy_eV_per_atom": -0.211, "structure_is_from": "the Materials Project"}, {"formula": "Mg2Ag", "space_group": "Fd-3m", "share_of_atoms": 0.3, "formation_energy_eV_per_atom": -0.16, "structure_is_from": "Alexandria"}, {"formula": "Zr", "share_of_atoms": 0.1}], "energy_above_that_mixture_meV_per_atom": 23}, "notes_on_the_results": {"notes": ["The magnetic order is undecided, since the lowest states are too close to rank with confidence.", "In its magnetic order, a distortion strains the crystal by up to 0.3% and shifts atoms by up to 0.03 Å, which is averaged out in the structure that is given."]}, "run_times": {"relaxation_and_ground_state": ["The learned potential PET-MAD, first guess at the structure, which DFT may not use (10 atoms): 14 s on 4 vCPUs (AMD EPYC).", "r²SCAN single point, 6 runs (10 atoms): from 8 s (162 k-points, light settings) to 18 s (256 k-points, spin-polarised, light settings) on 4 vCPUs (AMD EPYC), summing to 85 s.", "r²SCAN single point, 13 runs (spin-polarised): from 12 s (10 atoms, 484 k-points, light settings) to 2.7 min (40 atoms, 256 k-points) on 16 vCPUs (AMD EPYC), summing to 10 min.", "r²SCAN relaxation, 7 runs (spin-polarised): from 15 s (10 atoms, 196 k-points, 4 steps) to 4.3 min (40 atoms, 256 k-points, 6 steps) on 16 vCPUs (AMD EPYC), summing to 10 min.", "r²SCAN single point (20 atoms, 98 k-points, spin-polarised, light settings): 62 s on 16 vCPUs (AMD EPYC).", "r²SCAN single point (20 atoms, 81 k-points, spin-polarised, light settings): 47 s on 4 vCPUs (AMD EPYC).", "r²SCAN single point with band energies (40 atoms, 256 k-points, bands at 84 k-points, spin-polarised): 5.1 min on 16 vCPUs (AMD EPYC).", "Together these used 7.3 vCPU-hours."]}}